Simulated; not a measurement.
{"conductor": "TaP (TaAs type)", "space_group": "I4_1md (109)", "shape": "a free-standing (112) film whose faces are the two unlike sides of one cut, with the upper ending in Ta", "atoms_in_the_bare_cut's_repeat": "Ta4P4", "nominal_thickness_nm_at_r²SCAN's_lattice": 0.43, "series": ["The (112) films of TaP (TaAs type) whose faces are the two unlike sides of one cut, with the upper ending in Ta"], "about": "The ballistic conductance counts the channels that are open along the current, with the atoms at rest. It's the most that this perfect periodic structure could pass, with ideal contacts, and isn't a resistivity: a real line conducts far less once it's longer than a mean free path, and roughness can scatter its surface's states most.", "method": "Plane-wave PAW DFT in VASP, in r²SCAN, PBEsol, RPBE and PBEsol+SOC, at 450 eV, with the datasets P and Ta_pv, about 15 Å of vacuum and no dipole correction. The structure is r²SCAN's, and in PBEsol and RPBE it's scaled evenly to that method's own bulk volume, without being relaxed again. PBEsol+SOC adds spin–orbit coupling to PBEsol's converged potential, without further self-consistency. The self-consistent run, which gives the work function, has a Gaussian smearing of 0.06 eV, and k-points that span 60 Å or more. In its fixed potential we took the bands and their slopes at 310 k-points in r²SCAN, on a mesh that is 2 times as fine near the Fermi level. Our own script then continued each level linearly across its cell of that mesh, found the chemical potential at 300 K, and averaged the number of open channels over the electrons' energies. The bulk's values are calculated likewise, along the same direction, with our tests' finer mesh and shorter step, which may still leave them a few per cent too high. The nominal thickness is that of a layer that holds the conductor's atoms at the bulk's mean volume for an atom. The excess energy is at 0 K, over as much of the bulk crystal as its atoms make. 1 fΩ m² is 10⁻¹⁵ Ω m², and one quantum is 77.5 µS.", "structure_found_by": "It's a flat cut through the crystal. It keeps r²SCAN's bulk lattice along its plane, in the shortest repeat. PBEsol relaxed all its atoms, both as cut and from a shaken start with no symmetry. The shaken one ended no lower, to within 5 meV, so r²SCAN then relaxed the other. Longer repeats and other packings weren't searched, so it needn't be the lowest form, and a real film might reconstruct or break up. r²SCAN's relaxation has 0.1 eV of smearing, and k-points that span 40 Å or more. With those it also tried a start with parallel moments and one with mixed signs. No moment of 0.1 μB stayed that lowers the cell by 3 meV, so the final runs start with no spin.", "tests": "Our sums gave free electrons' exact conductance within 1% in one, two and three dimensions, but they can miscount at a node or a small gap, usually upwards, unless the mesh there is very fine. Several metals' bulk conductances are within about 1% of those that a second code, our DFT code, gave by another method, and CoSi's and CuAl2's within 3%. A finer mesh moved most tested bulks' by at most about 1%. In seven films, of Cu, Ru, Mo, NiAl, MoP, CoSi and NbAs, a cutoff of 600 eV, 5 Å more vacuum, denser k-points or a finer mesh for the bands moved r²SCAN's conductance by at most 1.1%, its excess energy by 0.4% and its work function by 0.03 eV (0.7%). ", "lab_check": "The conductance hasn't been checked against measurements. The work functions missed our check, on 24 clean faces of ten elements, in films of 1.5 nm or more, against Derry, Kern and Worth's recommended values (as arXiv:1902.07811 quotes them). On average r²SCAN's were 0.28 eV (5.9%) off, PBEsol's 0.20 eV (4.2%) and RPBE's 0.41 eV (8.7%), mostly too low, where our mark was 5%. Their changes between faces were 38 to 43% off, against a mark of 35%, though about 89% had the right sign.", "doubts": ["Some of these results are doubtful; see the notes after them."], "results": {"r²SCAN": {"ballistic_conductance_along": {"[1-10]": {"in_quanta_of_2e2_over_h_per_nm_of_width": 0.127, "per_area_of_the_cross_section_per_fOhm_m2": 0.0226, "the_bulk's_per_fOhm_m2": 0.0516, "over_the_bulk's": 0.437, "quanta_with_the_chemical_potential_shifted_by_eV": {"-0.2": 2.57, "-0.1": 0.943, "+0.1": 0.83, "+0.2": 1.67}}, "[11-1]": {"per_area_of_the_cross_section_per_fOhm_m2": 0.0249, "the_bulk's_per_fOhm_m2": 0.0304, "over_the_bulk's": 0.819, "quanta_with_the_chemical_potential_shifted_by_eV": {"-0.2": 2.86, "-0.1": 0.922, "+0.1": 1.07, "+0.2": 2.33}}}, "density_of_states_at_the_chemical_potential_per_eV_and_atom_of_the_conductor": 0.0405, "the_bulk's_density_of_states": 0.0328, "mean_of_the_two_faces'_work_functions_eV": 4.51, "excess_energy_eV_per_atom": 0.884, "excess_energy_per_nominal_surface_J_m2": 1.95}, "PBEsol": {"lengths_scaled_by": 0.994, "ballistic_conductance_along": {"[1-10]": {"in_quanta_of_2e2_over_h_per_nm_of_width": 0.347, "per_area_of_the_cross_section_per_fOhm_m2": 0.0622, "the_bulk's_per_fOhm_m2": 0.0516, "over_the_bulk's": 1.2, "quanta_with_the_chemical_potential_shifted_by_eV": {"-0.2": 2.91, "-0.1": 1.41, "+0.1": 1.05, "+0.2": 1.92}, "conductivity_over_the_bulk's_if_all_states_had_one_lifetime": 0.556}, "[11-1]": {"per_area_of_the_cross_section_per_fOhm_m2": 0.0698, "the_bulk's_per_fOhm_m2": 0.031, "over_the_bulk's": 2.26, "quanta_with_the_chemical_potential_shifted_by_eV": {"-0.2": 3.43, "-0.1": 1.37, "+0.1": 1.48, "+0.2": 2.68}, "conductivity_over_the_bulk's_if_all_states_had_one_lifetime": 1.86}}, "density_of_states_at_the_chemical_potential_per_eV_and_atom_of_the_conductor": 0.0916, "the_bulk's_density_of_states": 0.0335, "mean_of_the_two_faces'_work_functions_eV": 4.57, "excess_energy_eV_per_atom": 0.979, "excess_energy_per_nominal_surface_J_m2": 2.19}, "RPBE": {"lengths_scaled_by": 1.0073, "ballistic_conductance_along": {"[1-10]": {"in_quanta_of_2e2_over_h_per_nm_of_width": 0.286, "per_area_of_the_cross_section_per_fOhm_m2": 0.0505, "the_bulk's_per_fOhm_m2": 0.0509, "over_the_bulk's": 0.992, "quanta_with_the_chemical_potential_shifted_by_eV": {"-0.2": 2.95, "-0.1": 1.36, "+0.1": 1.04, "+0.2": 1.83}}, "[11-1]": {"per_area_of_the_cross_section_per_fOhm_m2": 0.0545, "the_bulk's_per_fOhm_m2": 0.0306, "over_the_bulk's": 1.78, "quanta_with_the_chemical_potential_shifted_by_eV": {"-0.2": 3.31, "-0.1": 1.31, "+0.1": 1.35, "+0.2": 2.53}}}, "density_of_states_at_the_chemical_potential_per_eV_and_atom_of_the_conductor": 0.0829, "the_bulk's_density_of_states": 0.036, "mean_of_the_two_faces'_work_functions_eV": 4.36, "excess_energy_eV_per_atom": 0.772, "excess_energy_per_nominal_surface_J_m2": 1.68}, "PBEsol+SOC": {"lengths_scaled_by": 0.994, "ballistic_conductance_along": {"[1-10]": {"in_quanta_of_2e2_over_h_per_nm_of_width": 0.372, "per_area_of_the_cross_section_per_fOhm_m2": 0.0668, "the_bulk's_per_fOhm_m2": 0.0356, "over_the_bulk's": 1.88, "quanta_with_the_chemical_potential_shifted_by_eV": {"-0.2": 2.86, "-0.1": 1.4, "+0.1": 1.07, "+0.2": 1.89}, "conductivity_over_the_bulk's_if_all_states_had_one_lifetime": 1.07}, "[11-1]": {"in_quanta_of_2e2_over_h_per_nm_of_width": 0.404, "per_area_of_the_cross_section_per_fOhm_m2": 0.0724, "the_bulk's_per_fOhm_m2": 0.0227, "over_the_bulk's": 3.19, "quanta_with_the_chemical_potential_shifted_by_eV": {"-0.2": 3.12, "-0.1": 1.41, "+0.1": 1.37, "+0.2": 2.61}, "conductivity_over_the_bulk's_if_all_states_had_one_lifetime": 3.0}}, "density_of_states_at_the_chemical_potential_per_eV_and_atom_of_the_conductor": 0.112, "the_bulk's_density_of_states": 0.0335}}, "agreement_on_the_conductance_per_area": {"[1-10]": {"range_across_methods_as_percent_of_their_mean": 88, "it_is": "above the bulk's in some methods, and below it in others"}, "[11-1]": {"range_across_methods_as_percent_of_their_mean": 86, "it_is": "above the bulk's in some methods, and below it in others"}}, "inside_the_film": {"about": "In r²SCAN. The shares of the conductance along [1-10] weigh each state by its projections on the atoms' spheres, which favour d orbitals.", "layers": 4, "spacings_of_the_top_layers_in_the_bulk_and_here_A": [[0.362, -0.338], [1.812, 1.871], [0.362, 0.894]], "percent_of_the_conductance_by_layer_from_the_top": [["Ta2", 43.6], ["P2", 4.0], ["Ta2", 43.8], ["P2", 8.6]]}, "structure_in_r²SCAN": {"repeat_A": [[4.702, 0.0, 0.0], [0.0, 6.1641, 0.0]], "currents'_directions": {"[1-10]": [1.0, 0.0, 0.0], "[11-1]": [0.0, -1.0, 0.0]}, "atoms_A": [["P", 3.416, 3.086, 7.228], ["P", 0.11, 0.004, 7.228], ["Ta", 1.017, 4.026, 8.122], ["Ta", 2.509, 0.944, 8.122], ["P", 1.175, 2.193, 9.994], ["P", 2.351, 5.275, 9.994], ["Ta", 3.535, 3.046, 9.655], ["Ta", -0.008, -0.036, 9.655]]}, "notes_on_the_results": {"doubts": ["In r²SCAN it has a gap, so only thermal carriers conduct, and their number is very unsure, as these functionals usually underestimate gaps. The work function is then counted from within that gap.", "In PBEsol, RPBE and PBEsol+SOC the conductance changes by over half within 0.1 eV of the chemical potential, so a small error in the levels would move it much."]}, "run_times": ["r²SCAN relaxation of a bulk crystal, in VASP, 2 runs (4 atoms): 54 to 181 s each on 16 vCPUs (AMD EPYC, Intel Xeon).", "r²SCAN bands of a bulk crystal, in VASP (4 atoms): 4,726 s on 32 vCPUs (Intel Xeon).", "PBEsol relaxation of a bulk crystal, in VASP, 2 runs (4 atoms): 17 to 97 s each on 16 vCPUs (AMD EPYC).", "PBEsol bands of a bulk crystal, in VASP (4 atoms): 1,688 s on 32 vCPUs (Intel Xeon).", "RPBE relaxation of a bulk crystal, in VASP, 2 runs (4 atoms): 16 to 93 s each on 16 vCPUs (AMD EPYC, Intel Xeon).", "RPBE bands of a bulk crystal, in VASP (4 atoms): 1,651 s on 32 vCPUs (Intel Xeon).", "PBEsol bands with spin–orbit coupling of a bulk crystal, in VASP (4 atoms): 15,539 s on 32 vCPUs (Intel Xeon).", "PBEsol relaxation of a film, in VASP, 2 runs (8 atoms): 267 to 590 s each on 16 vCPUs (Intel Xeon).", "r²SCAN relaxation of a film, in VASP (8 atoms): 540 s on 16 vCPUs (AMD EPYC).", "r²SCAN single point of a film, in VASP, 2 runs (8 atoms): 396 to 575 s each on 16 vCPUs (AMD EPYC).", "r²SCAN bands of a film, in VASP (8 atoms): 2,723 s on 16 vCPUs (Intel Xeon).", "r²SCAN single point of a bulk crystal, in VASP (4 atoms): 467 s on 16 vCPUs (Intel Xeon).", "PBEsol bands of a film, in VASP (8 atoms): 750 s on 16 vCPUs (Intel Xeon).", "PBEsol single point of a bulk crystal, in VASP (4 atoms): 241 s on 16 vCPUs (AMD EPYC).", "RPBE bands of a film, in VASP (8 atoms): 1,344 s on 16 vCPUs (AMD EPYC).", "RPBE single point of a bulk crystal, in VASP (4 atoms): 464 s on 16 vCPUs (AMD EPYC).", "PBEsol bands with spin–orbit coupling of a film, in VASP (8 atoms): 4,386 s on 16 vCPUs (AMD EPYC)."]}